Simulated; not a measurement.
{"material": "amorphous Si₅₀Ca₂₉B₂₁ oxynitride with 13% N", "nominal_atomic_percent": {"B": 8.38, "Ca": 11.57, "N": 7.81, "O": 52.3, "Si": 19.94}, "how_its_cells_were_made": "The learned potential PET-MAD-S 1.6 cooled 6 melts of about 99 atoms (starting temperature 3900 to 4400 K) at 110 to 120 K/ps, with its pressure corrected to DFT's, to 45% of their starting temperature, and then to 300 K in a few ps. VASP, in r²SCAN+rVV10 without spin, then relaxed each glass's atoms and volume at 0 K. Springs kept the hot anions from pairing. So fast a quench leaves more disorder than a real glass has, and the composition may really crystallise or unmix.", "cell": "Number 2 of 6. One cell's values scatter about the glass's.", "atoms_in_the_cell": {"B": 8, "Ca": 11, "N": 8, "O": 51, "Si": 20}, "structure": {"method": "A learned potential's quench, last relaxed in r²SCAN+rVV10 by our DFT code.", "cubic_cell_side_angstrom": 10.775, "positions_angstrom": {"B": [[8.8, 6.98, 3.71], [2.35, 1.8, 4.83], [7.96, 5.34, 10.28], [4.15, 8.5, 6.9], [5.8, 6.65, 9.77], [3.89, 8.18, 4.52], [1.65, 0.87, 0.54], [4.84, 1.87, 4.85]], "Ca": [[0.53, 8.59, 3.83], [2.56, 5.98, 5.6], [3.64, 0.84, 7.75], [8.67, 10.07, 5.21], [8.95, 3.51, 5.64], [2.8, 4.51, 9.68], [7.39, 0.45, 0.24], [9.86, 7.62, 0.21], [10.47, 3.88, 10.68], [4.94, 2.23, 1.51], [10.16, 1.58, 2.82]], "N": [[7.1, 9.71, 9.27], [5.12, 2.16, 6.17], [9.08, 7.52, 4.97], [5.42, 10.4, 1.41], [0.71, 4.61, 5.81], [10.29, 1.88, 6.75], [1.14, 10.41, 10.66], [4.51, 7.59, 5.82]], "O": [[4.68, 8.97, 3.72], [9.06, 5.64, 0.18], [9.18, 7.68, 2.56], [5.3, 7.69, 9.06], [4.45, 10.25, 9.6], [9.81, 1.09, 9.4], [5.72, 1.48, 3.81], [1.25, 2.32, 4.21], [3.54, 6.16, 2.08], [5.75, 7.64, 1.73], [4.59, 4.92, 6.23], [7.03, 3.64, 4.0], [7.92, 2.38, 8.06], [2.89, 8.59, 7.46], [7.79, 4.0, 10.01], [4.89, 5.98, 10.59], [0.18, 10.2, 5.52], [9.9, 9.28, 9.16], [7.22, 9.36, 3.13], [2.17, 1.08, 5.98], [3.56, 1.96, 4.25], [1.06, 0.06, 8.02], [8.4, 8.1, 7.43], [6.98, 6.21, 6.39], [5.06, 9.49, 7.28], [7.68, 1.86, 2.06], [1.34, 5.13, 0.76], [5.67, 5.95, 4.16], [0.83, 8.25, 1.49], [1.51, 7.91, 9.69], [3.27, 8.91, 0.7], [6.06, 5.01, 1.88], [8.18, 5.78, 3.45], [3.04, 6.12, 8.23], [5.93, 3.98, 8.15], [8.66, 9.49, 0.81], [0.86, 1.87, 0.92], [6.04, 2.06, 10.08], [8.35, 1.49, 4.6], [3.09, 0.83, 0.69], [10.08, 3.72, 3.6], [1.9, 4.75, 3.43], [0.47, 4.59, 8.68], [7.12, 6.33, 9.77], [2.59, 7.95, 4.38], [9.32, 5.58, 7.04], [3.49, 3.08, 8.06], [9.71, 10.16, 3.16], [0.81, 6.89, 7.28], [3.44, 3.74, 1.26], [8.63, 10.69, 7.39]], "Si": [[5.59, 9.28, 8.85], [2.07, 7.36, 8.25], [5.01, 6.22, 1.43], [7.25, 2.03, 3.59], [0.12, 10.59, 9.34], [6.77, 5.09, 3.34], [0.61, 0.62, 6.48], [5.51, 6.21, 5.76], [0.2, 5.3, 7.26], [6.83, 3.06, 9.11], [1.71, 8.81, 0.31], [8.43, 9.39, 8.39], [4.74, 3.49, 7.11], [2.48, 4.88, 1.86], [9.19, 1.41, 7.86], [5.71, 9.12, 2.47], [4.09, 10.28, 0.44], [8.68, 9.25, 2.35], [0.74, 3.93, 4.29], [8.5, 6.86, 6.41]]}}, "density": {"method": "The volume that VASP's r²SCAN+rVV10 gave after the learned potential's quench.", "known_error": "It was 4% from the measured density (root mean square) in 45 oxide glasses and dense films.", "g_per_cm3": 2.68}, "thermal_conductivity": {"method": "Calculated by the harmonic theory of Allen and Feldman, in r²SCAN+rVV10 without spin, by our plane-wave PAW DFT code. That relaxed the cell's atoms again at its volume, to 0.003 eV/Å, and found its force constants by perturbation theory, at 500 eV and Γ. They were interpolated to 4×4×4 wavevectors, with the long-ranged forces of the Born charges. A mode's diffusivity sums its couplings to the others by the heat flux, and we gave that sum's delta function a Gaussian's standard deviation of 1.5 meV, which is four spacings of the lower half of the modes. The modes have Bose–Einstein statistics, and the structure is frozen at every temperature. Anharmonicity, the long free paths of sound waves, any electrons' heat and a film's interfaces are left out.", "known_error": "It usually reads low, and it failed its check on films. For about 55 bulk oxide glasses at room temperature, it gave a median 0.8 of the measured value, and 0.65 to 1.1 for eight in ten. About a quarter of those were measured as diffusivities, which we multiplied by our own heat capacities. For 19 oxide and nitride films the median was 0.8 too, but that range was 0.5 to 1.6, and it predicted the changes between one laboratory's films no better than assuming none. In–Zn and In–Ga–Zn oxides read 0.45 to 0.75, and no oxide of Hf or Zr could be checked. Other temperatures are nearly unchecked, and the cold values can be much lower still, as Si₃N₄'s was at 100 K.", "at_300_k_w_per_m_k": 0.834, "along_x_y_and_z_at_300_k_w_per_m_k": [0.932, 0.738, 0.831], "by_temperature_w_per_m_k": {"100 K": 0.441, "150 K": 0.599, "200 K": 0.704, "250 K": 0.778, "300 K": 0.834, "400 K": 0.91, "500 K": 0.957, "600 K": 0.989}}, "dielectric_response": {"method": "Perturbation theory in r²SCAN+rVV10 by our DFT code, on a shifted 2×2×2 mesh, with the ions' part from the harmonic modes at Γ. One soft mode can dominate that part in a cell.", "known_error": "These weren't themselves checked against measurements. In 356 oxide cells both constants were a median 2% above those of a method in VASP, whose static constant erred by about 25% against measured oxides. That one was 1.6 to 1.8 times too high for five of nine films with much La or Zr, and only 0.4 to 0.6 of the four highest measured constants, those of Nb₂O₅, SrTa₂O₆, LaLuO₃ and a bismuth borate.", "electronic_dielectric_constant": 2.72, "static_dielectric_constant": 7.13, "mean_born_charges_e": {"B": 2.19, "Ca": 2.38, "N": -2.05, "O": -1.77, "Si": 3.16}}, "run_times": ["r²SCAN+rVV10 relaxation, perturbation theory with a field and Allen–Feldman sums in our DFT code (98 atoms): 368 s on 16 vCPUs (AMD EPYC)."]}